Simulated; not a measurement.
{"formula": "ScMgRh2", "space_group": "P4/mmm", "property": "plasma frequency and Fermi velocity", "method": {"name": "r²SCAN", "program": "The DFT code and BoltzTraP2 26.3.1", "known_error": "In our tests on 28 metals, its plasma frequencies missed the measured ones by 13% in the median and were mostly too high, most of all in the magnets Fe and FeSn, at 1.7 and 2.6 times the measured."}, "notes": ["BoltzTraP2 interpolated the bands from 315 irreducible k-points. The sums over the Fermi surface are at 300 K, without spin–orbit coupling. The plasma frequency is Drude's, unscreened. All electrons are taken to have one mean free path λ, which isn't calculated. Correlations that make electrons heavier are left out."], "values": {"plasma_frequency_eV": 5.58, "rms_fermi_velocity_1e5_m_per_s": 7.26, "resistivity_times_mean_free_path_1e-16_ohm_m2": 11.8, "lowest_plasma_frequency_eV": 5.45, "highest_plasma_frequency_eV": 5.65, "resistivity_times_mean_free_path_along_best_axis_1e-16_ohm_m2": 11.7, "resistivity_times_mean_free_path_along_worst_axis_1e-16_ohm_m2": 12.0}, "structure": {"cell": {"a": 4.418, "c": 3.189}, "sites": [["Sc", "1a", 0, 0, 0], ["Mg", "1c", 0.5, 0.5, 0], ["Rh", "2e", 0, 0.5, 0.5]], "relaxed_in": "r²SCAN", "starting_structure": "a calculated one from the Alexandria database"}, "ground_state": {"method": "r²SCAN", "program": "dft", "energy_above_hull_meV_per_atom": 0, "magnetic_order": "none"}, "notes_on_the_results": {"notes": ["The plasma frequency is 5.65 eV in the ab plane and 5.45 along c, with a root mean square of 5.58. On their own k-mesh, these sums have 0.35 states per eV and atom at the Fermi level.", "The resistivity times λ is 11.7 × 10⁻¹⁶ Ω m² in the ab plane and 12.0 along c, with a harmonic mean of 11.8."]}, "run_times": {"this_property": ["r²SCAN single point with band energies, 3 runs (4 atoms, 686 k-points): from 8 s (bands at 125 k-points) to 13 s (bands at 320 k-points) on 4 vCPUs (AMD EPYC), summing to 32 s.", "BoltzTraP2, band interpolation and Boltzmann transport, 2 runs (4 atoms, 4 bands): 8 s (315 irreducible k-points) and 11 s (125 irreducible k-points) on 4 vCPUs (AMD EPYC).", "Together these used 3.4 vCPU-minutes."]}}